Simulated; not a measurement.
{"formula": "PdTe2", "space_group": "P-3m1", "property": "relaxed structure and ground state", "method": {"name": "RPBE", "program": "dft", "in_general": "The crystal is relaxed with density functional theory in a plane-wave PAW code, using RPBE, a GGA functional, with spin. DFT starts from a learned potential's guess (PET-MAD or PET-OMat) where that lies near the starting structure, and from the starting structure too where the guess goes far. A few collinear magnetic orders are tried wherever a moment survives, and the relaxation keeps the starting symmetry unless such an order lowers it. All this is at 0 K, for perfectly ordered crystals, without zero-point energy, spin–orbit coupling, a Hubbard U or long-range dispersion forces."}, "structure": {"cell": {"a": 4.137, "c": 5.313}, "sites": [["Pd", "1a", 0, 0, 0], ["Te", "2d", "1/3", "2/3", 0.2577]], "relaxed_in": "RPBE", "starting_structure": "a measured one from the Crystallography Open Database", "before_relaxation": {"space_group": "P-3m1", "cell": {"a": 4.024, "c": 5.113}, "sites": [["Pd", "1a", 0, 0, 0], ["Te", "2d", "1/3", "2/3", 0.2663]]}}, "values": {"volume_Å3_per_atom": 26.25, "density_g_per_cm3": 7.62, "formation_energy_eV_per_atom": -0.279, "band_gap_eV": 0.0, "magnetic_order": "none"}, "measured": ["Measured at 113 K: a = 4.024 Å and c = 5.113 Å (Pell et al., Acta Crystallographica C, 1996; COD 2004955). The relaxed volume is 9.8% larger. In the measured cell, the relaxed fractional coordinates put every atom within 0.05 Å of its measured place."], "notes_on_the_results": {"notes": ["Relaxed PdTe₂: space group P-3m1, 3 atoms in the primitive cell, 26.25 Å³ per atom, 7.62 g/cm³", "Neighbours: Pd has 6 Te at 2.75 Å [PdTe₆ octahedron, angles 83 to 97°]. Te has 3 Pd at 2.75 Å.", "The strongest bonds, judged by their lengths, form layers, and the shortest contact between those is Te–Te at 3.51 Å.", "Formation energy: −0.279 eV per atom, from fcc Pd (space group Fm-3m, ferromagnetic in RPBE, unlike the real metal) and trigonal Te (space group P3_121).", "Magnetism: no moments. No lower state came from starting with parallel or opposed spins.", "Band gap (RPBE): none, so it is a metal. The density of states at the Fermi level, averaged over about 0.1 eV, is 0.49 per eV per atom."]}, "run_times": {"this_calculation": ["RPBE single point, 10 runs: from 3 s (3 atoms, 525 k-points, light settings) to 11 s (3 atoms, 525 k-points, spin-polarised, light settings) on 4 vCPUs, summing to 61 s.", "RPBE relaxation (3 atoms, 486 k-points, 6 steps): 7 s on 4 vCPUs (AMD EPYC).", "RPBE relaxation (3 atoms, 3,328 k-points, 6 steps): 7 s on 16 vCPUs (AMD EPYC).", "RPBE single point with band energies (3 atoms, 800 k-points, bands at 330 k-points): 17 s on 4 vCPUs (Intel Xeon).", "Together these used 7.5 vCPU-minutes."]}}